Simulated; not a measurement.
{"formula": "CaAg2SiSe4", "space_group": "I222", "property": "Pockels effect", "method": {"name": "r²SCAN perturbation theory for χ⁽²⁾, the Raman tensors and the Born charges, and r²SCAN+rVV10 finite displacements for the vibrations at Γ, in a clamped cell at 0 K and at low optical frequency", "program": "The DFT code, with our own scripts for combining those by Veithen, Gonze and Ghosez's formula", "known_error": "In our tests on three crystals whose gaps in r²SCAN are under 1.5 eV, CdSe's r was 0.9 times the measured one, GaAs's 1.4 times, and CuCl's had the wrong sign."}, "notes": ["r is in Voigt's notation, with x, y and z along a, b and c. Symmetry gives the entries that aren't listed, and all change sign in the inverted crystal.", "Each largest value is over all polarisations of the light and directions of the field. The field's sense, which isn't given, is the one that makes r positive, and its parts' signs follow that.", "A field E changes the refractive index n by −n³rE/2.", "The remaining notes are on the crystal's structure and ground state.", "r²SCAN+rVV10 puts Cu's and Ag's filled d levels too high, so such a compound's gap is typically 0.6 to 1.1 eV too narrow, and can close."], "structure": {"cell": {"a": 7.099, "b": 7.331, "c": 7.322}, "sites": [["Ag", "4g", 0, 0.2983, 0], ["Ca", "2b", 0.5, 0, 0], ["Si", "2c", 0, 0, 0.5], ["Se", "8k", 0.1851, 0.1773, 0.318]], "relaxed_in": "r²SCAN+rVV10", "starting_structure": "a calculated one, made by putting other elements into a structure from the Materials Project or the Crystallography Open Database and relaxing it with the learned potential PET-OMat"}, "values": {"largest_r_pm_per_V": 2.15, "largest_n3r_pm_per_V": 39.1, "largest_n3r_over_the_permittivity_along_the_field_pm_per_V": 2.56, "of_the_largest_r": {"light_polarised": "at θ = 62° from z and φ = 50° from x", "field": "at θ = 42° from z and φ = 26° from x", "electrons_part_pm_per_V": 0.39, "ions_part_pm_per_V": 1.76, "clamped_permittivity_along_the_field": 17.0, "vibrations_that_give_most": [{"frequency_cm-1": 60, "part_pm_per_V": 0.86, "kinetic_energy": "53% on Ag, 24% on Ca and 20% on Se"}, {"frequency_cm-1": 78, "part_pm_per_V": 0.73, "kinetic_energy": "40% on Ca, 33% on Se and 21% on Ag"}, {"frequency_cm-1": 107, "part_pm_per_V": -0.32, "kinetic_energy": "47% on Se, 40% on Ca and 11% on Ag"}]}, "of_the_largest_n3r_over_the_permittivity": {"light_polarised": "at θ = 53° from z and φ = 38° from x", "field": "at θ = 66° from z and φ = 59° from x", "refractive_index": 2.677, "r_pm_per_V": 1.79, "electrons_part_pm_per_V": 0.36, "ions_part_pm_per_V": 1.43, "clamped_permittivity_along_the_field": 13.4, "vibrations_that_give_most": [{"frequency_cm-1": 60, "part_pm_per_V": 0.62, "kinetic_energy": "53% on Ag, 24% on Ca and 20% on Se"}, {"frequency_cm-1": 78, "part_pm_per_V": 0.33, "kinetic_energy": "40% on Ca, 33% on Se and 21% on Ag"}]}, "r_pm_per_V": {"r63": 2.09, "r41": 2.02, "r52": 1.18}, "electrons_parts_pm_per_V": {"r63": 0.35, "r41": 0.37, "r52": 0.29}, "ions_parts_pm_per_V": {"r63": 1.74, "r41": 1.65, "r52": 0.89}, "refractive_indices_for_light_polarised": {"along a": 2.79, "along b": 2.47, "along c": 2.715}}, "ground_state": {"method": "r²SCAN+rVV10", "program": "dft", "energy_above_hull_meV_per_atom": 42, "magnetic_order": "none"}, "notes_on_the_results": {"notes": ["The electrons' response keeps r²SCAN's own gap, which is about 0.4 eV on its k-mesh, though a mesh can miss the band edges. The cell is clamped, as above its acoustic resonances, so the part that a piezoelectric strain adds is left out.", "The product n³r is largest for about the same light and field as r."]}, "run_times": {"this_property": ["r²SCAN DFPT Raman tensors and χ⁽²⁾ with their ground state (8 atoms, 4×4×4 k-mesh, 9×9×9 k-mesh for the density and further k-points of its own for the field's response): 7.5 min on 16 vCPUs (AMD EPYC).", "r²SCAN+rVV10 finite-difference Γ-point phonons with their ground state (8 atoms, 108 k-points): 7 s on one H100 GPU.", "r²SCAN DFPT permittivity and Born charges with their ground state (8 atoms, 108 k-points, 500-point k-mesh for the density and further k-points of its own for the field's response): 6.2 min on 4 vCPUs (Intel Xeon Platinum 8259CL).", "Together these used 2.4 vCPU-hours and 7 s of an H100."]}}